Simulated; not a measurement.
{"formula": "ScHfZr4", "space_group": "Immm", "property": "plasma frequency and Fermi velocity", "method": {"name": "r²SCAN", "program": "The DFT code and BoltzTraP2 26.3.1", "known_error": "In our tests on 28 metals, its plasma frequencies missed the measured ones by 13% in the median and were mostly too high, most of all in the magnets Fe and FeSn, at 1.7 and 2.6 times the measured."}, "notes": ["BoltzTraP2 interpolated the bands from 638 irreducible k-points. The sums over the Fermi surface are at 300 K, without spin–orbit coupling. The plasma frequency is Drude's, unscreened. All electrons are taken to have one mean free path λ, which isn't calculated. Correlations that make electrons heavier are left out."], "values": {"plasma_frequency_eV": 3.1, "rms_fermi_velocity_1e5_m_per_s": 4.18, "resistivity_times_mean_free_path_1e-16_ohm_m2": 23.8, "lowest_plasma_frequency_eV": 2.09, "highest_plasma_frequency_eV": 4.44, "resistivity_times_mean_free_path_along_best_axis_1e-16_ohm_m2": 13.6, "resistivity_times_mean_free_path_along_worst_axis_1e-16_ohm_m2": 38.9}, "structure": {"cell": {"a": 4.997, "b": 6.308, "c": 8.651}, "sites": [["Sc", "2a", 0, 0, 0], ["Hf", "2d", 0.5, 0, 0.5], ["Zr", "8l", 0, 0.2494, 0.3336]], "relaxed_in": "r²SCAN", "starting_structure": "a calculated one from the Open Quantum Materials Database"}, "ground_state": {"method": "r²SCAN", "program": "dft", "energy_above_hull_meV_per_atom": 0, "magnetic_order": "none"}, "notes_on_the_results": {"notes": ["The plasma frequency is 4.44 eV along b, 2.17 along c and 2.09 along a, with a root mean square of 3.10. On their own k-mesh, these sums have 0.48 states per eV and atom at the Fermi level.", "The resistivity times λ is 13.6 × 10⁻¹⁶ Ω m² along b, 37.2 along c and 38.9 along a, with a harmonic mean of 23.8."]}, "run_times": {"this_property": ["r²SCAN single point with band energies (6 atoms, 384 k-points, bands at 102 k-points): 16 s on 4 vCPUs (AMD EPYC).", "r²SCAN single point with band energies, 4 runs (6 atoms, 384 k-points): from 9 s (bands at 638 k-points) to 13 s (bands at 320 k-points) on 16 vCPUs (AMD EPYC), summing to 44 s.", "BoltzTraP2, band interpolation and Boltzmann transport, 3 runs (6 atoms, 6 bands): from 3 s (102 irreducible k-points) to 4 s (638 irreducible k-points) on 4 vCPUs (AMD EPYC), summing to 10 s.", "Together these used 13 vCPU-minutes."]}}